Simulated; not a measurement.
{"formula": "Ca3SiO5", "space_group": "R3m", "property": "Raman spectrum", "method": {"name": "harmonic modes at Γ, from force constants, Born charges and Raman tensors by perturbation theory in r²SCAN, with Placzek's formula for a powder's areas at 532 nm and 300 K, off resonance", "program": "The DFT code, with our own scripts for the modes, their symmetries and their areas", "known_error": "In our tests on 40 insulators, half of 110 measured Raman lines were met within 1.4%, and nine in ten within 7%; the line of largest area was the one that is measured strongest in 8 of 10 crystals (whose spectra we took from memory), and no efficiency was set against a measured one."}, "notes": ["Strongest means of largest area. Widths aren't calculated, and a narrow line may stand taller.", "Only a few kinds of bond are examined in naming a mode's motion, so it may also stretch others.", "Polar modes are given at their transverse frequencies, with only the Raman area that is scattered within about 15 cm⁻¹ of those. Their longitudinal and oblique waves scatter at other frequencies, and are left out of the lines, the total and the shares.", "Wavevectors q are in the reciprocal axes of the conventional cell.", "The remaining notes are on the crystal's structure and ground state.", "The gap in r²SCAN is typically 20 to 30% too narrow, by our tests."], "caution": "Some of these results are doubtful; see the notes after them.", "values": {"lines_allowed_by_symmetry": 46, "strongest_line_cm-1": 885, "strongest_line_percent_of_area": 15, "strongest_line_efficiency_1e-9_per_cm_per_sr": 11, "total_efficiency_1e-9_per_cm_per_sr": 73, "lines": [{"frequency_cm-1": 39, "symmetry": "E", "area_percent_of_strongest": null, "kinetic_energy_and_motion": "O 71%, Ca 29%; turns SiO₄ groups"}, {"frequency_cm-1": 95, "symmetry": "E", "area_percent_of_strongest": 9, "kinetic_energy_and_motion": "Ca 55%, O 43%"}, {"frequency_cm-1": 115, "symmetry": "E", "area_percent_of_strongest": 3, "kinetic_energy_and_motion": "Ca 77%, O 21%"}, {"frequency_cm-1": 119, "symmetry": "E", "area_percent_of_strongest": "<1", "kinetic_energy_and_motion": "Ca 68%, O 31%"}, {"frequency_cm-1": 144, "symmetry": "E", "area_percent_of_strongest": 13, "kinetic_energy_and_motion": "Ca 69%, O 28%"}, {"frequency_cm-1": 153, "symmetry": "A1", "area_percent_of_strongest": 7, "kinetic_energy_and_motion": "Ca 50%, O 40%"}, {"frequency_cm-1": 166, "symmetry": "A1", "area_percent_of_strongest": 7, "kinetic_energy_and_motion": "O 59%, Si 23%, Ca 18%; shifts SiO₄ groups"}, {"frequency_cm-1": 172, "symmetry": "E", "area_percent_of_strongest": 1, "kinetic_energy_and_motion": "Ca 83%, O 16%"}, {"frequency_cm-1": 181, "symmetry": "E", "area_percent_of_strongest": 4, "kinetic_energy_and_motion": "O 61%, Ca 28%"}, {"frequency_cm-1": 184, "symmetry": "E", "area_percent_of_strongest": 1, "kinetic_energy_and_motion": "Ca 53%, O 32%, Si 15%"}, {"frequency_cm-1": 199, "symmetry": "E", "area_percent_of_strongest": 2, "kinetic_energy_and_motion": "Ca 40%, O 38%, Si 22%"}, {"frequency_cm-1": 211, "symmetry": "E", "area_percent_of_strongest": 35, "kinetic_energy_and_motion": "Ca 50%, O 50%"}, {"frequency_cm-1": 223, "symmetry": "A1", "area_percent_of_strongest": 6, "kinetic_energy_and_motion": "Ca 72%, O 24%"}, {"frequency_cm-1": 242, "symmetry": "A1", "area_percent_of_strongest": 8, "kinetic_energy_and_motion": "O 47%, Ca 38%"}, {"frequency_cm-1": 252, "symmetry": "A1", "area_percent_of_strongest": 21, "kinetic_energy_and_motion": "Ca 63%, O 22%, Si 15%"}, {"frequency_cm-1": 252, "symmetry": "E", "area_percent_of_strongest": 6, "kinetic_energy_and_motion": "Ca 54%, O 36%"}, {"frequency_cm-1": 258, "symmetry": "A1", "area_percent_of_strongest": 3, "kinetic_energy_and_motion": "Ca 65%, O 25%"}, {"frequency_cm-1": 271, "symmetry": "E", "area_percent_of_strongest": 6, "kinetic_energy_and_motion": "Ca 84%, O 15%"}, {"frequency_cm-1": 272, "symmetry": "A1", "area_percent_of_strongest": 5, "kinetic_energy_and_motion": "O 56%, Ca 40%"}, {"frequency_cm-1": 294, "symmetry": "A1", "area_percent_of_strongest": 19, "kinetic_energy_and_motion": "Ca 72%, O 25%"}, {"frequency_cm-1": 303, "symmetry": "E", "area_percent_of_strongest": 6, "kinetic_energy_and_motion": "O 81%"}, {"frequency_cm-1": 316, "symmetry": "E", "area_percent_of_strongest": 13, "kinetic_energy_and_motion": "Ca 50%, O 48%"}, {"frequency_cm-1": 340, "symmetry": "E", "area_percent_of_strongest": 5, "kinetic_energy_and_motion": "Ca 51%, O 45%"}, {"frequency_cm-1": 341, "symmetry": "A1", "area_percent_of_strongest": 2, "kinetic_energy_and_motion": "Ca 56%, O 44%"}, {"frequency_cm-1": 356, "symmetry": "E", "area_percent_of_strongest": 31, "kinetic_energy_and_motion": "O 96%; bends SiO₄ groups"}, {"frequency_cm-1": 372, "symmetry": "A1", "area_percent_of_strongest": 36, "kinetic_energy_and_motion": "O 74%, Ca 24%"}, {"frequency_cm-1": 373, "symmetry": "E", "area_percent_of_strongest": 3, "kinetic_energy_and_motion": "O 83%, Ca 16%"}, {"frequency_cm-1": 396, "symmetry": "E", "area_percent_of_strongest": 12, "kinetic_energy_and_motion": "O 95%; bends SiO₄ groups"}, {"frequency_cm-1": 434, "symmetry": "E", "area_percent_of_strongest": 7, "kinetic_energy_and_motion": "O 95%"}, {"frequency_cm-1": 439, "symmetry": "E", "area_percent_of_strongest": 11, "kinetic_energy_and_motion": "O 91%; bends SiO₄ groups"}, {"frequency_cm-1": 441, "symmetry": "A1", "area_percent_of_strongest": 4, "kinetic_energy_and_motion": "O 64%, Ca 35%"}, {"frequency_cm-1": 505, "symmetry": "A1", "area_percent_of_strongest": 3, "kinetic_energy_and_motion": "O 68%, Si 28%; bends SiO₄ groups"}, {"frequency_cm-1": 512, "symmetry": "E", "area_percent_of_strongest": 6, "kinetic_energy_and_motion": "O 71%, Si 27%; bends SiO₄ groups"}, {"frequency_cm-1": 527, "symmetry": "E", "area_percent_of_strongest": 7, "kinetic_energy_and_motion": "O 73%, Si 22%; bends SiO₄ groups"}, {"frequency_cm-1": 532, "symmetry": "A1", "area_percent_of_strongest": 8, "kinetic_energy_and_motion": "O 70%, Si 27%; bends SiO₄ groups"}, {"frequency_cm-1": 541, "symmetry": "A1", "area_percent_of_strongest": 3, "kinetic_energy_and_motion": "O 76%, Si 18%; bends SiO₄ groups"}, {"frequency_cm-1": 547, "symmetry": "E", "area_percent_of_strongest": 8, "kinetic_energy_and_motion": "O 74%, Si 23%; bends SiO₄ groups"}, {"frequency_cm-1": 810, "symmetry": "A1", "area_percent_of_strongest": 75, "kinetic_energy_and_motion": "O 82%, Si 18%; stretches Si–O"}, {"frequency_cm-1": 859, "symmetry": "A1", "area_percent_of_strongest": 86, "kinetic_energy_and_motion": "O 99%; stretches Si–O symmetrically"}, {"frequency_cm-1": 885, "symmetry": "A1", "area_percent_of_strongest": 100, "kinetic_energy_and_motion": "O 98%; stretches Si–O symmetrically"}, {"frequency_cm-1": 893, "symmetry": "A1", "area_percent_of_strongest": 32, "kinetic_energy_and_motion": "O 74%, Si 26%; stretches Si–O"}, {"frequency_cm-1": 915, "symmetry": "E", "area_percent_of_strongest": 11, "kinetic_energy_and_motion": "O 58%, Si 42%; stretches Si–O antisymmetrically"}, {"frequency_cm-1": 919, "symmetry": "E", "area_percent_of_strongest": 4, "kinetic_energy_and_motion": "O 58%, Si 42%; stretches Si–O antisymmetrically"}, {"frequency_cm-1": 941, "symmetry": "E", "area_percent_of_strongest": 8, "kinetic_energy_and_motion": "O 58%, Si 42%; stretches Si–O antisymmetrically"}, {"frequency_cm-1": 946, "symmetry": "A1", "area_percent_of_strongest": "<1", "kinetic_energy_and_motion": "O 56%, Si 44%; stretches Si–O antisymmetrically"}, {"frequency_cm-1": 1037, "symmetry": "A1", "area_percent_of_strongest": 19, "kinetic_energy_and_motion": "O 62%, Si 37%; stretches Si–O antisymmetrically"}], "optical_modes_by_where_symmetry_allows_them": {"Raman and infrared": "20A1 + 26E", "neither Raman nor infrared": "6A2"}, "mean_electronic_permittivity": 3.09}, "structure": {"cell": {"a": 7.028, "c": 25.459}, "sites": [["Ca", "9b", 0.158, 0.842, 0], ["Ca", "9b", 0.1745, 0.8255, 0.5463], ["Ca", "9b", 0.1749, 0.8251, 0.7792], ["Si", "3a", 0, 0, 0.2274], ["Si", "3a", 0, 0, 0.4492], ["Si", "3a", 0, 0, 0.6609], ["O", "3a", 0, 0, 0.0656], ["O", "3a", 0, 0, 0.2909], ["O", "3a", 0, 0, 0.3862], ["O", "3a", 0, 0, 0.5955], ["O", "3a", 0, 0, 0.8141], ["O", "3a", 0, 0, 0.9413], ["O", "9b", 0.1256, 0.8744, 0.6833], ["O", "9b", 0.2061, 0.7939, 0.8747], ["O", "9b", 0.2084, 0.7916, 0.1393]], "relaxed_in": "r²SCAN", "starting_structure": "a calculated one from the Materials Project"}, "ground_state": {"method": "r²SCAN", "program": "dft", "energy_above_hull_meV_per_atom": 60, "magnetic_order": "none"}, "notes_on_the_results": {"notes": ["Its lines under 50 cm⁻¹ aren't counted among the strongest, in the shares or in the efficiencies. They lie close to the laser's own line, and their areas go nearly as the inverse square of an unsure frequency. As calculated, and in percent of the strongest line above 50 cm⁻¹, the area is 41 at 39 cm⁻¹.", "The line at 859 cm⁻¹ is 86% as strong as the strongest, so a small error could make them change places.", "In the vibration at 885 cm⁻¹, with the largest move of an atom taken as 0.1 Å, the first-order changes of length include 0.00 to +0.10 Å for Si–O (1.60 to 1.66 Å long, and changing most at 1.62) and −0.06 to 0.00 Å for Ca–O (2.27 to 2.67 Å long, and changing most at 2.28).", "For the three strongest lines above 50 cm⁻¹, the sites with at least 15% of the kinetic energy are: O8 (82%) and O2 (15%) in the A1 line at 885 cm⁻¹; O9 (81%) and O3 (16%) in the A1 line at 859 cm⁻¹; O4 (59%), O7 (22%) and Si3 (18%) in the A1 line at 810 cm⁻¹. An element's sites are numbered in the structure's order.", "Its harmonic spectrum, by frozen waves, has a mode of 40i cm⁻¹ at q = (0, 1/2, 1), so the crystal may distort at 0 K, and all of this is for the undistorted structure.", "The remaining notes are on the crystal's structure and ground state.", "Another structure of this formula, one from the Materials Project in space group P-1, lies 44 meV per atom below the crystal."]}, "run_times": {"this_property": ["r²SCAN DFPT Γ-point phonons, permittivity and Born charges with their ground state (27 atoms, 36 k-points, further k-points of its own for the field's response): 64 s on 16 vCPUs (AMD EPYC).", "r²SCAN DFPT Raman tensors and χ⁽²⁾ with their ground state (27 atoms, 3×3×3 k-mesh, further k-points of its own for the field's response): 1.9 min on 16 vCPUs (AMD EPYC).", "Together these used 47 vCPU-minutes."]}}